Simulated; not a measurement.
{"formula": "GeS", "space_group": "P2_1/m", "property": "point defect", "of": {"defect": "O on S's site"}, "method": {"name": "HSE06 supercell at one k-point, with the atoms held where r²SCAN+rVV10 left them after a search in PBEsol, and corrected for its size", "program": "VASP 6.6.1, with our DFT code for the band gap and the permittivities, and pydefect 0.10.1 for the correction"}, "notes": ["Charges from +2 to −2 were calculated, in a supercell of 48 atoms whose images lie 10.6 Å apart. There, at one mean-value k-point, away from Γ, VASP relaxed 18 defect structures with PBEsol, and then, with r²SCAN+rVV10, the best at each charge that the defect held. A relaxation stops, often at its first step in the second functional, once it is predicted to gain under 4 meV more in the first or 8 meV in the second, and that gain is counted. One that runs out of steps may have up to 50 meV left. The size correction (after Kumagai and Oba) uses a static permittivity of 10 to 40 by axis.", "VASP then ran HSE06 on one of the defect's structures and on the perfect cell, with the atoms held. Those are the states that were stable in r²SCAN or might become so, and the hybrid hasn't tested any other charge. The valence-band top is the perfect cell's highest level, moved by r²SCAN's step from its k-point to the true top, and the gap of 0.5 eV is HSE06's by our DFT code.", "An electron that might trap itself beside it wasn't sought. Only the nearest neighbours are listed, so longer bonds may be left out."], "caution": "Some of these results are doubtful; see the notes after them.", "structure": {"cell": {"a": 4.495, "b": 3.636, "c": 5.639, "beta": 110.66}, "sites": [["Ge", "2e", 0.2421, 0.25, 0.389], ["S", "2e", 0.1326, 0.25, 0.7771]], "relaxed_in": "r²SCAN+rVV10", "starting_structure": "a calculated one from the Alexandria database"}, "values": {"host_band_gap_eV": 0.47, "stable_charges": [0], "transition_levels": []}, "ground_state": {"method": "r²SCAN+rVV10", "program": "our DFT code", "energy_above_hull_meV_per_atom": 50, "magnetic_order": "none"}, "notes_on_the_results": {"notes": ["The perfect crystal gains by a distortion that a defect or a carrier set off in another calculation, so it is probably unstable at 0 K, and these numbers are for the undistorted form.", "The defect is neutral at every Fermi level, with no level found in the gap. No positive state was found to be stable in the gap. No negative state was found to be stable in the gap.", "Counting from the valence-band top, the study from r²SCAN+rVV10's energies, in the same gap, has no level in the gap.", "At a charge of 0, it has 3 Ge at 1.95 to 2.01 Å, where S had 3 Ge at 2.42 Å, and lies 0.6 Å off the site.", "The remaining notes are on the crystal's structure and ground state.", "Another structure of this formula, a measured one (COD 2107064) in space group Pnma, whose strongest bonds, judged by their lengths, form layers, lies 30 meV per atom below the crystal.", "In r²SCAN+rVV10, a gap as narrow as this crystal's is often half the real one, or less."], "on_the_method": {"known_error": "This sort of defect wasn't checked systematically, but donors' levels deeper than 0.1 eV were 0.3 eV from measured ones on average, and anion vacancies' 0.5 eV."}}, "run_times": {"this_property": ["Our DFT code, r²SCAN single point, 2 runs (4 atoms): 4 s (96 k-points) and 8 s (420 k-points) on 4 vCPUs (AMD EPYC).", "Our DFT code, r²SCAN single point with band energies, 4 runs (4 atoms, 270 k-points): from 5 s (bands at 20 k-points) to 10 s (bands at 390 k-points) on 4 vCPUs (AMD EPYC), summing to 29 s.", "Our DFT code, HSE06 single point with band energies, 3 runs (4 atoms, 180 k-points): from 54 s (bands at 5 k-points) to 69 s (bands at 10 k-points) on 16 vCPUs (AMD EPYC), summing to 3.0 min.", "Our DFT code, r²SCAN single point with band energies (4 atoms, 200 k-points, bands at 4 k-points): 6 s on 4 vCPUs (AMD EPYC).", "Our DFT code, r²SCAN DFPT Γ-point phonons, permittivity and Born charges with their ground state (4 atoms, 420 k-points, further k-points of its own for the field's response): 32 s on 16 vCPUs (AMD EPYC).", "pydefect, finite-size charge corrections, 18 runs: 2 to 3 s each on 4 vCPUs, summing to 37 s.", "Its runs, timed or not, include those on the perfect crystal, and the semilocal search for the defect's structures."]}}